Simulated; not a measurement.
{"material": "amorphous SiO₂/largely crystalline HfO₂ with an oxide layer of Eu", "family": "dipole layers between amorphous silica and largely crystalline hafnia", "design": {"dopant": "Eu", "codopant": null, "share": 50}, "added_cations_1e14_per_cm2": {"Eu": 7.26}, "method": "Learned potentials made this structure. NEP89 quenched the two films, and PET-MAD relaxed them, and then, with every mass set to 25 u, melted the middle of the stack at 5000 K, held it at 3200 K for 4.5 ps, cooled it to 1400 K in 9 ps and then to 100 K, and relaxed it. r²SCAN in VASP at 420 eV (PAW, Γ point, dipole correction) then relaxed it for up to 12 steps, towards 0.12 eV/Å. Atoms tagged 0 stayed where the potentials put them, and those tagged 2 moved as one body. A threshold shift is the vacuum step of a blank, which is the same stack with a layer of HfO₂, less this stack's. The learned potential is poor for open 4f shells, so it melted Y in place of Eu, and only the DFT relaxation tells the two apart. There Eu is trivalent, with its 4f electrons held in the core, so their levels are left out of the gap. Our DFT code has no PAW file of Eu, Gd or Yb with 4f in the core, so VASP calculated these cells. The undoped ones are our DFT code's.", "check_against_measurements": "This method missed its check: for six elements, differences between mean shifts were 0.32 V off, where 0.25 was allowed and predicting no change gives 0.44. That supports a large change's direction, and not its size. The other quantities are unchecked. No measured shift was compared for Eu.", "limits": "There is no silicon channel, gate metal or fixed charge, and the layer was put at the interface by hand. The potentials have no explicit long-range electrostatics. PET-MAD's energies favour large dipoles more than r²SCAN's do, so it probably exaggerates differences between layers. The slab's free faces can set its gap. The melt's height is fixed by an assumed volume for each oxide, which the added thickness mostly repeats.", "note": "This is one small glass. Its step scatters from glass to glass by 0.6 to 1.2 V, depending on the layer, so only the mean of many is a prediction. A state's shares are of its weight inside VASP's PAW spheres, and another division would give other shares.", "zero_of_the_shifts": "The blank only adds HfO₂ to HfO₂, which should shift nothing, yet its vacuum step lies 0.26 ± 0.05 V from that of the stack with no layer, for an unknown cause. So the zero of these shifts is unsure by about that much, and those from the blank were mostly more negative than the measured ones.", "threshold_shift_of_all_cells_V": {"mean": -0.406, "standard_error": 0.071, "cells": 128, "mean_from_the_stack_with_no_layer": -0.141}, "r2SCAN": {"vacuum_step_hafnia_less_silica_eV": -1.399, "slab_gap_eV": 3.963, "highest_filled_state_shares": {"O": 0.97, "Si": 0.01, "Hf": 0.0, "Eu": 0.02}, "lowest_empty_state_shares": {"O": 0.13, "Si": 0.0, "Hf": 0.71, "Eu": 0.15}, "threshold_shift_V": 0.344, "largest_force_left_eV_per_angstrom": 0.069, "dopants": {"Eu": {"effective_coordination_number": 5.16, "oxygen_bond_angstrom": 2.283, "share_of_its_oxygens_on_Si": 0.53, "share_of_its_oxygens_on_Hf": 0.5}}, "Si_O_Si_bridges": 41, "oxygens_on_one_Si": 14, "O_O_bonds": 0}, "structure_from_the_learned_potentials": {"cell_angstrom": [10.5, 10.5, 29.0], "elements": "O Si O O O Si Si Si Si O O Si O O Si O O Si O O O Si O O O O O Si Si Si O O O O O Si O Si O Si O O O Si Si O O O Si Si O O Si O Si O O O O O O Si O O Si O O O O O O Si Hf O O Hf O Hf O Hf O O Hf O Hf O O O O O Hf Hf Hf O O Hf O O O Hf O Hf O Hf O O O O Hf Hf Hf Hf O Hf O O O Hf O O O O O Hf O Hf O O O O Hf O O O O Hf O O O O O Hf O O Eu O Eu Eu O O O O O O O Eu Eu O Eu O Eu O O Eu", "tags": "00010110100001111010110111100011010001011100000110011110100001100101011122221121112222111111222122112222111122111222211221212211111221112122221111111111111111111111", "positions_angstrom": [[9.705, 2.914, 5.259], [5.353, 4.503, 6.67], [2.316, 9.972, 5.784], [7.72, 3.358, 10.88], [0.91, 6.389, 7.6], [1.994, 3.884, 13.424], [5.353, 10.406, 11.914], [0.956, 6.766, 6.0], [1.33, 6.517, 11.883], [6.154, 0.969, 7.865], [7.594, 1.298, 5.697], [10.492, 2.656, 8.409], [0.578, 3.699, 7.314], [8.531, 8.349, 10.338], [3.99, 3.781, 9.262], [1.907, 6.804, 10.312], [2.487, 9.706, 9.962], [9.18, 1.547, 6.036], [5.301, 10.295, 10.216], [6.654, 5.392, 6.29], [4.878, 6.193, 12.288], [2.786, 1.237, 13.123], [1.204, 1.643, 8.787], [1.576, 0.084, 12.972], [9.724, 2.66, 16.39], [4.088, 0.873, 12.251], [1.244, 3.654, 14.839], [7.882, 5.614, 7.296], [3.874, 9.891, 6.32], [2.011, 6.292, 8.785], [10.252, 6.726, 11.764], [6.018, 7.47, 9.81], [5.508, 2.968, 6.153], [5.864, 3.712, 12.925], [10.183, 0.298, 5.686], [0.75, 9.684, 6.249], [4.953, 0.424, 5.618], [7.572, 7.215, 9.58], [9.308, 1.839, 7.634], [4.68, 4.592, 12.301], [0.177, 0.198, 10.502], [4.231, 4.096, 10.845], [0.666, 5.363, 5.177], [6.073, 1.426, 6.3], [3.725, 6.947, 6.483], [9.153, 5.271, 6.451], [5.13, 4.514, 8.291], [2.575, 4.664, 8.983], [0.846, 2.985, 16.317], [10.303, 4.247, 5.993], [4.221, 5.457, 6.025], [9.92, 3.639, 9.6], [1.289, 0.017, 9.256], [10.041, 9.125, 12.46], [8.45, 4.342, 9.905], [3.804, 10.355, 7.884], [9.559, 1.066, 12.855], [2.442, 7.147, 5.547], [4.506, 8.368, 6.246], [0.769, 9.697, 7.882], [0.193, 8.203, 5.783], [9.139, 7.874, 11.764], [6.74, 0.456, 12.503], [7.91, 7.113, 7.946], [4.909, 0.551, 8.834], [2.17, 7.556, 12.741], [7.689, 4.542, 8.517], [4.206, 2.125, 9.136], [3.37, 6.848, 8.079], [5.047, 8.892, 12.379], [8.251, 5.913, 10.402], [0.127, 0.138, 12.09], [0.807, 6.766, 23.384], [0.798, 2.763, 21.816], [0.807, 5.289, 22.0], [4.305, 1.512, 23.397], [0.286, 6.831, 18.76], [4.416, 0.239, 19.733], [2.556, 5.615, 23.816], [3.392, 0.947, 16.679], [6.126, 6.986, 19.527], [0.249, 9.439, 17.917], [6.054, 4.175, 22.29], [6.057, 0.363, 23.823], [0.803, 1.508, 23.396], [7.803, 0.042, 22.002], [6.583, 8.994, 14.809], [5.384, 0.948, 15.965], [6.561, 5.422, 15.595], [3.224, 1.589, 18.786], [4.343, 3.306, 18.889], [9.412, 0.489, 17.422], [7.805, 6.764, 23.387], [4.301, 8.012, 21.809], [0.805, 0.044, 21.995], [8.306, 4.107, 16.07], [2.554, 2.805, 23.771], [7.8, 2.765, 21.811], [9.353, 4.118, 20.147], [10.114, 7.295, 16.806], [6.057, 8.055, 23.764], [7.804, 1.513, 23.395], [4.306, 0.04, 22.008], [2.555, 4.173, 22.295], [4.167, 3.031, 16.911], [8.147, 0.335, 15.914], [2.578, 9.702, 20.178], [2.922, 4.449, 20.079], [6.054, 9.426, 22.292], [9.554, 9.429, 22.281], [6.409, 6.156, 17.543], [6.323, 9.837, 16.58], [4.478, 9.931, 17.893], [4.305, 6.759, 23.392], [2.548, 8.057, 23.762], [9.547, 2.809, 23.773], [7.8, 8.014, 21.802], [0.912, 8.554, 19.617], [8.8, 1.65, 18.839], [9.556, 5.62, 23.814], [4.304, 5.288, 22.001], [1.558, 7.236, 16.164], [9.555, 8.06, 23.752], [4.328, 6.23, 20.036], [4.301, 2.761, 21.811], [2.553, 9.426, 22.287], [3.309, 1.611, 14.596], [3.583, 4.294, 13.592], [5.483, 7.758, 16.73], [1.403, 5.006, 12.434], [7.657, 8.418, 19.576], [9.556, 0.365, 23.812], [6.055, 5.613, 23.815], [9.521, 9.061, 20.209], [6.039, 9.54, 20.22], [7.673, 3.051, 19.633], [2.55, 0.363, 23.815], [5.88, 4.266, 20.175], [7.804, 5.292, 21.999], [0.807, 8.014, 21.798], [6.052, 2.806, 23.766], [9.553, 4.177, 22.296], [5.758, 1.842, 19.371], [2.839, 7.311, 19.308], [0.789, 4.784, 19.366], [1.99, 2.523, 12.533], [1.466, 8.691, 14.499], [8.403, 9.782, 14.033], [4.562, 5.434, 18.162], [9.486, 5.66, 15.91], [8.002, 7.698, 12.897], [7.739, 9.797, 18.1], [2.914, 9.607, 15.828], [7.396, 4.177, 17.865], [8.159, 7.202, 17.92], [6.144, 7.147, 13.839], [3.362, 7.933, 17.223], [1.372, 1.459, 16.56], [4.1, 8.022, 10.627], [1.222, 4.0, 17.492], [7.709, 2.397, 12.666], [9.906, 8.683, 15.318], [7.455, 2.917, 14.775], [5.216, 3.016, 15.01]]}, "structure_after_r2SCAN": {"cell_angstrom": [10.5, 10.5, 29.0], "elements": "O Si O O O Si Si Si Si O O Si O O Si O O Si O O O Si O O O O O Si Si Si O O O O O Si O Si O Si O O O Si Si O O O Si Si O O Si O Si O O O O O O Si O O Si O O O O O O Si Hf O O Hf O Hf O Hf O O Hf O Hf O O O O O Hf Hf Hf O O Hf O O O Hf O Hf O Hf O O O O Hf Hf Hf Hf O Hf O O O Hf O O O O O Hf O Hf O O O O Hf O O O O Hf O O O O O Hf O O Eu O Eu Eu O O O O O O O Eu Eu O Eu O Eu O O Eu", "tags": "00010110100001111010110111100011010001011100000110011110100001100101011122221121112222111111222122112222111122111222211221212211111221112122221111111111111111111111", "positions_angstrom": [[9.705, 2.914, 5.259], [5.353, 4.503, 6.67], [2.316, 9.972, 5.784], [7.641, 3.39, 10.828], [0.91, 6.389, 7.6], [1.857, 3.978, 13.33], [5.232, 10.537, 11.92], [0.956, 6.766, 6.0], [1.244, 6.62, 11.843], [6.154, 0.969, 7.865], [7.594, 1.298, 5.697], [10.492, 2.656, 8.409], [0.578, 3.699, 7.314], [8.49, 8.396, 10.309], [3.985, 3.775, 9.25], [1.811, 6.854, 10.277], [2.443, 9.759, 9.979], [9.18, 1.547, 6.036], [5.274, 10.35, 10.24], [6.654, 5.392, 6.29], [4.605, 6.361, 12.17], [2.644, 1.357, 13.049], [1.204, 1.643, 8.787], [1.466, 0.19, 12.879], [9.521, 2.891, 16.339], [3.962, 1.01, 12.195], [1.062, 3.821, 14.732], [7.882, 5.614, 7.296], [3.874, 9.891, 6.32], [2.011, 6.292, 8.785], [10.166, 6.846, 11.815], [6.013, 7.475, 9.803], [5.508, 2.968, 6.153], [5.871, 4.145, 12.953], [10.183, 0.298, 5.686], [0.75, 9.684, 6.249], [4.953, 0.424, 5.618], [7.565, 7.23, 9.567], [9.308, 1.839, 7.634], [4.577, 4.754, 12.235], [0.075, 0.206, 10.431], [4.241, 4.072, 10.834], [0.666, 5.363, 5.177], [6.073, 1.426, 6.3], [3.725, 6.947, 6.483], [9.153, 5.271, 6.451], [5.13, 4.514, 8.291], [2.574, 4.679, 9.005], [0.644, 3.187, 16.229], [10.303, 4.247, 5.993], [4.221, 5.457, 6.025], [9.907, 3.63, 9.605], [1.248, 0.03, 9.245], [9.919, 9.246, 12.449], [8.444, 4.357, 9.898], [3.804, 10.355, 7.884], [9.485, 1.208, 12.769], [2.442, 7.147, 5.547], [4.506, 8.368, 6.246], [0.769, 9.697, 7.882], [0.193, 8.203, 5.783], [9.043, 7.975, 11.766], [6.58, 0.666, 12.527], [7.91, 7.113, 7.946], [4.909, 0.551, 8.834], [2.074, 7.645, 12.725], [7.689, 4.542, 8.517], [4.191, 2.126, 9.113], [3.37, 6.848, 8.079], [4.945, 9.03, 12.401], [8.273, 5.934, 10.378], [0.021, 0.238, 12.016], [0.476, 7.031, 23.325], [0.468, 3.029, 21.757], [0.476, 5.554, 21.942], [3.974, 1.777, 23.338], [-0.036, 7.094, 18.734], [4.104, 0.473, 19.682], [2.226, 5.881, 23.758], [3.158, 1.122, 16.61], [5.785, 7.265, 19.49], [-0.073, 9.678, 17.886], [5.724, 4.441, 22.231], [5.726, 0.629, 23.764], [0.473, 1.774, 23.337], [7.472, 0.308, 21.943], [6.378, 9.126, 14.789], [5.14, 1.113, 15.904], [6.331, 5.608, 15.635], [2.935, 1.817, 18.738], [4.022, 3.53, 18.847], [9.079, 0.704, 17.412], [7.475, 7.03, 23.328], [3.971, 8.278, 21.75], [0.474, 0.309, 21.936], [8.076, 4.338, 16.123], [2.223, 3.071, 23.712], [7.47, 3.031, 21.752], [9.015, 4.369, 20.119], [9.824, 7.538, 16.798], [5.727, 8.32, 23.705], [7.474, 1.779, 23.336], [3.975, 0.306, 21.949], [2.224, 4.439, 22.236], [3.928, 3.231, 16.889], [7.88, 0.538, 15.879], [2.262, 9.94, 20.118], [2.629, 4.67, 20.047], [5.724, 9.692, 22.233], [9.223, 9.695, 22.222], [6.136, 6.375, 17.557], [6.07, 10.02, 16.518], [4.227, 10.157, 17.86], [3.975, 7.025, 23.333], [2.218, 8.323, 23.703], [9.217, 3.075, 23.714], [7.47, 8.28, 21.743], [0.588, 8.796, 19.589], [8.462, 1.939, 18.761], [9.225, 5.886, 23.756], [3.974, 5.554, 21.942], [1.251, 7.416, 16.183], [9.225, 8.326, 23.693], [4.02, 6.448, 20.008], [3.971, 3.027, 21.752], [2.223, 9.692, 22.228], [3.105, 1.759, 14.531], [3.459, 4.371, 13.487], [5.255, 7.958, 16.688], [1.295, 5.092, 12.326], [7.338, 8.667, 19.555], [9.226, 0.631, 23.753], [5.725, 5.879, 23.756], [9.194, 9.327, 20.166], [5.737, 9.809, 20.178], [7.348, 3.298, 19.61], [2.22, 0.629, 23.756], [5.546, 4.542, 20.127], [7.474, 5.558, 21.94], [0.477, 8.28, 21.739], [5.721, 3.072, 23.707], [9.222, 4.443, 22.237], [5.442, 2.098, 19.352], [2.49, 7.5, 19.343], [0.491, 5.011, 19.297], [1.839, 2.626, 12.433], [1.234, 8.827, 14.443], [8.194, 9.958, 13.969], [4.252, 5.702, 18.12], [9.231, 5.893, 15.908], [7.875, 7.799, 12.865], [7.44, 10.04, 18.075], [2.673, 9.795, 15.805], [7.135, 4.437, 17.884], [7.859, 7.448, 17.916], [5.972, 7.213, 13.828], [3.11, 8.081, 17.236], [1.191, 1.676, 16.46], [4.045, 8.079, 10.595], [1.036, 4.206, 17.4], [7.66, 2.596, 12.727], [9.651, 8.878, 15.308], [7.264, 3.122, 14.858], [5.026, 3.242, 14.996]]}, "run_times": ["melt and quench of 2 cells with the learned potential PET-MAD, 64 runs (164 atoms): 2,331 to 5,099 s each on 4 vCPUs (AMD EPYC, Intel Xeon).", "r²SCAN relaxation in VASP, 128 runs (164 atoms): 930 to 4,250 s each on 16 vCPUs (AMD EPYC, Intel Xeon).", "HSE06 single point in VASP, 4 runs (164 atoms): 1,273 to 1,551 s each on 16 vCPUs (AMD EPYC)."]}